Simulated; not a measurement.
{"formula": "Ba2RhIn", "space_group": "Cm", "property": "orbital make-up of the electronic states", "method": {"name": "r²SCAN+rVV10, with Löwdin's projections of the states", "program": "our DFT code", "known_error": "In our tests on 61 crystals, our DFT code and VASP agreed within 0.05 eV on a centre and 1 point on a share nine times in ten, but another choice of orbitals often changes a share by 10 to 60% of itself, and typically moves a centre by 0.1 eV, or by 0.3 for an early metal's d and 0.7 for a metal's p."}, "notes": ["Our DFT code projects the states on free atoms' orbitals, made orthogonal by Löwdin's method, and our own script averages over energy, so counts and shares are approximate."], "caution": "Some of these results are doubtful; see the notes after them.", "structure": {"cell": {"a": 8.81, "b": 4.237, "c": 8.788, "beta": 107.06}, "sites": [["Ba", "2a", 0, 0, 0], ["Ba", "2a", 0.1517, 0, 0.518], ["Rh", "2a", 0.4677, 0, 0.2589], ["In", "2a", 0.7741, 0, 0.2589]], "relaxed_in": "r²SCAN+rVV10", "starting_structure": "a calculated one from the Alexandria database"}, "values": {"filled_shells": null, "shares_at_the_fermi_level_percent": null}, "ground_state": {"method": "r²SCAN+rVV10", "program": "our DFT code", "energy_above_hull_meV_per_atom": 47, "magnetic_order": "ferromagnetic", "kind_of_order_is_decided_in_this_method": false}, "notes_on_the_results": {"notes": ["A run for this analysis departs from the ground state's: a moment differs by 0.45 μB. So one of the two isn't converged, or they are in different states. For that reason its figures, which follow, don't count as the crystal's values. Filled states per atom, of the shells that this analysis covers, with their centre, and in brackets their mean energies around the 10% and the 90% mark: Ba 5p, 6.0 electrons at −14.09 eV (−14.40 to −13.92); Rh 4d, 8.7 electrons at −1.93 eV (−2.68 to −1.21); In 5s, 1.5 electrons at −5.62 eV (−6.31 to −2.50); In 5p, 2.4 electrons at −1.95 eV (−5.72 to −0.29). Energies are from the Fermi level, and states are counted down to −12 eV, or −17 for Ba 5p, In 5s and In 5p. A shell may have gaps between its marks, and a little weight in a distant band can pull either one far out.", "A run for this analysis departs from the ground state's: a moment differs by 0.45 μB. So one of the two isn't converged, or they are in different states. For that reason its figures, which follow, don't count as the crystal's values. States at the Fermi level, per eV and per atom of each element: Ba 5d 0.890, Rh 4d 0.563, In 5s 0.065 and In 5p 0.857. So the states there are 46% Ba 5d, 15% Rh 4d, 2% In 5s, 22% In 5p and 15% in other orbitals. The d shell of Ba is wide enough to take in part of its neighbours' states, so its share can be too high. All the states, of both spins, per eV and atom: 0.958 at the Fermi level. Below it they average 0.784 over 0.3 eV and 0.640 over 1.5 eV, and above it 0.968 and 1.006. Within 1.5 eV of the Fermi level, and averaged over about 0.1 eV, that density is highest (1.57) at +1.45 eV. It is lowest (0.34) at −0.65 eV.", "The remaining notes are on the crystal's structure and ground state.", "The magnetic order is undecided, since no order with opposed spins was tried. DFT often gives a metal weak moments that the real one lacks, so this one's may not be real."]}, "run_times": {"this_property": ["Our DFT code, r²SCAN+rVV10 single point with density of states, 6 runs (4 atoms, 2,312-point k-mesh for the density of states, spin-polarised): from 2.4 min (405 k-points) to 19 min (1,372 k-points) on 16 vCPUs (AMD EPYC), summing to 66 min.", "Of these, the runs added for the analysis of the shells (methods run: r²SCAN+rVV10) used 9.4 vCPU-hours.", "Of these, the runs added for the analysis of the Fermi level (methods run: r²SCAN+rVV10) used 8.2 vCPU-hours.", "A calculation may also rest on runs that weren't added for it."]}}